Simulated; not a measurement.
{"formula": "C", "space_group": "R-3m", "property": "a calculation that gave no result", "of": {"calculation": "a core-hole calculation", "settings": {"element": "C", "functional": "hse06"}}, "method": {"name": "a core-hole calculation in HSE06, for the crystal as relaxed in r²SCAN+rVV10", "program": "dft"}, "caution": "The crystal's structure or ground state is in some doubt; see the notes after the results.", "structure": {"cell": {"a": 2.455, "c": 10.049}, "sites": [["C", "6c", 0, 0, 0.1667]], "relaxed_in": "r²SCAN+rVV10", "starting_structure": "a measured one from the Crystallography Open Database"}, "ground_state": {"method": "r²SCAN+rVV10", "program": "dft", "energy_above_hull_meV_per_atom": 0, "magnetic_order": "none"}, "notes_on_the_results": {"notes": ["The DFT code gave no binding energy for this hole.", "The remaining notes are on the crystal's structure and ground state.", "The ground state's bands, in r²SCAN+rVV10, touch or overlap only slightly, and that functional can close a real gap."]}, "run_times": {"this_calculation": ["HSE06 single point (2 atoms, 1,600 k-points): 6 s on 16 vCPUs (AMD EPYC).", "HSE06 ΔSCF core-level binding energy from a ground state and a spin-polarised core-hole run (50 atoms, 4×4×4 k-mesh): 11 min on 16 vCPUs (AMD EPYC).", "Together these used 2.9 vCPU-hours."]}}